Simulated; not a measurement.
{"formula": "IF7", "space_group": "Aea2", "property": "relaxed structure and formation energy", "method": {"name": "r²SCAN+rVV10", "program": "our DFT code", "known_error": "On crystals of molecules or chains in our tests, it missed measured formation enthalpies by 0.07 eV per atom and volumes by 3% on average; but in 131 F-rich crystals, r²SCAN+rVV10, mostly without a U, made every volume smaller than the measured one, by 6% on average. Its competing phases and elements may have used any of our builds. Put on one zero, their energies agreed within 0.13 meV per atom in nine of ten, but about one magnetic run in fifty ended in another state."}, "notes": ["The values with spin–orbit coupling rest on a further run, with no atom moved. All the others leave it out. In our tests on six compounds, our DFT code and VASP differed by 0.01 eV per atom on average in the coupling's effect on the formation energy.", "The hull is built from a list of measured and predicted phases of these elements, in the same method. Most of those were relaxed by a learned potential and then loosely by DFT, which in a few left the potential's cell as it was.", "The cohesive energy is relative to free atoms, and not to free molecules.", "A label such as F1 counts that element's sites, in the structure's order.", "The formation energy is relative to solid I₂ and F₂ molecules.", "Another structure of this formula may hold other molecules, as an isomer does, and then isn't a form of the same compound.", "In a crystal of molecules, the gap in r²SCAN+rVV10 was typically 35 to 45% narrower than by G₀W₀ in our tests."], "caution": "Some of these results are doubtful; see the notes after them.", "values": {"formation_energy_eV_per_atom": -1.472, "energy_above_hull_meV_per_atom": 0, "cohesive_energy_eV_per_atom": 2.43, "band_gap_eV": 2.67, "gap_is_direct": false, "least_direct_gap_eV": 2.76, "density_g_per_cm3": 3.92, "volume_Å3_per_atom": 13.78, "magnetic_order": "none", "formation_energy_with_spin_orbit_eV_per_atom": -1.46, "band_gap_with_spin_orbit_eV": 2.68, "least_direct_gap_with_spin_orbit_eV": 2.77, "dimensions_of_bonding": 0, "is_polar": true, "nearest_neighbours_Å": {"I–F": 1.82}, "neighbours": {"I": "7 F (2 at 1.82, 3 at 1.87 and 2 at 1.88 Å) [distorted IF₇ pentagonal bipyramid]", "F1": "1 I at 1.87 Å", "F2": "1 I at 1.88 Å", "F3": "1 I at 1.82 Å", "F4": "1 I at 1.87 Å"}, "lowest_mixture_of_other_formulas": [{"formula": "IF6", "space_group": "Pnma", "share_of_atoms": 0.875, "formation_energy_eV_per_atom": -1.549, "structure_is_from": "Alexandria"}, {"formula": "F2", "space_group": "Cmce", "share_of_atoms": 0.125, "formation_energy_eV_per_atom": -0.092, "structure_is_from": "the Materials Project"}], "energy_above_that_mixture_meV_per_atom": -105}, "measured": ["Measured: density 3.62 g/cm³ (I, orthorhombic, 128 K)."], "structure": {"cell": {"a": 8.797, "b": 8.451, "c": 5.931}, "sites": [["I", "4a", 0, 0, 0], ["F", "4a", 0, 0, 0.3152], ["F", "8b", 0.1005, 0.08, 0.745], ["F", "8b", 0.1675, 0.3736, 0.5114], ["F", "8b", 0.1043, 0.1825, 0.0907]], "relaxed_in": "r²SCAN+rVV10", "before_relaxation": {"source": "a calculated one from the Materials Project", "space_group": "Aea2", "cell": {"a": 9.788, "b": 8.837, "c": 6.828}, "sites": [["I", "4a", 0, 0, 0], ["F", "4a", 0, 0, 0.2787], ["F", "8b", 0.0837, 0.0866, 0.7748], ["F", "8b", 0.1046, 0.3259, 0.5016], ["F", "8b", 0.1606, 0.102, 0.084]]}}, "notes_on_the_results": {"notes": ["DFT reaches this structure both by itself and after a learned potential has taken the relaxation's first steps. No distortion of lower symmetry was looked for, except any that an order of spins or orbitals brings, so the crystal may be unstable against one.", "The crystal's relaxation moved far from the starting structure.", "The strongest bonds, judged by their lengths, form separate IF₇ groups, and the shortest contact between those is F–F at 2.62 Å.", "Another structure of this formula, one from the Materials Project in space group Pcca, lies 4 meV per atom below the crystal, which counts as a tie, and its volume is about 2% smaller.", "No moments survive from a start with parallel spins.", "The band gap is indirect, from a point near k = (0.5, 0.21, 0.47) to Γ. The least direct gap lies at Γ. Here k is in the reciprocal axes of the conventional cell."]}, "run_times": {"relaxation_and_ground_state": ["Our DFT code, r²SCAN+rVV10 single point, 3 runs (16 atoms): from 10 s (32 k-points) to 27 s (48 k-points, spin-polarised) on 4 vCPUs (Intel Xeon), summing to 63 s.", "Our DFT code, r²SCAN+rVV10 relaxation, 2 runs (16 atoms): 8 s (48 k-points, 10 steps) and 10 s (180 k-points, 2 steps) on 16 vCPUs (AMD EPYC).", "Our DFT code, r²SCAN+rVV10 relaxation, 2 runs (16 atoms): 45 s (18 k-points, 8 steps) and 47 s (32 k-points, 6 steps) on 4 vCPUs (Intel Xeon).", "Our DFT code, r²SCAN+rVV10 single point with band energies (16 atoms, 48 k-points, bands at 56 k-points): 11 s on 16 vCPUs (Intel Xeon).", "Our DFT code, r²SCAN+rVV10 single point with band energies (16 atoms, 48 k-points, bands at 14 k-points): 34 s on 4 vCPUs (Intel Xeon).", "Our DFT code, r²SCAN+rVV10+SOC single point with band energies (16 atoms, 32 k-points, bands at 11 k-points): 8 s on 16 vCPUs (AMD EPYC).", "Together these used 22 vCPU-minutes."]}}